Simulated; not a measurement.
{"formula": "Ca3VN3", "space_group": "Cmcm", "property": "spin–orbit splittings at the band edges", "method": {"name": "r²SCAN with spin–orbit coupling", "program": "dft", "known_error": "In our tests on 11 semiconductors with no atom heavier than tellurium, r²SCAN's split-off energies were typically 5% under the measured ones (in Carrier and Wei, arXiv:cond-mat/0403409), while its gaps are usually too narrow, and its spin splittings have had only one test against measurement (Sakano et al., arXiv:1205.3005)."}, "notes": ["The bands, and so the gap, were made self-consistent with spin–orbit coupling, with no atom moved.", "The crystal has an inversion, which with time reversal keeps every level twofold, so no band's spins are split.", "Coordinates of k are in the reciprocal axes of the conventional cell."], "values": {"r²SCAN_gap_without_the_coupling_eV": 1.06, "r²SCAN_gap_with_the_coupling_eV": 1.06, "valence_top_at": "near k = (0, 0, 0.49)", "conduction_bottom_at": "near k = (0.29, 0, 0)", "valence_spin_splitting_meV": 0, "valence_spin_splitting_coefficient_α_eV_Å": 0, "conduction_spin_splitting_meV": 0, "conduction_spin_splitting_coefficient_α_eV_Å": 0}, "structure": {"cell": {"a": 8.489, "b": 10.33, "c": 5.053}, "sites": [["Ca", "4c", 0, 0.1082, 0.25], ["Ca", "8g", 0.2139, 0.3848, 0.25], ["V", "4c", 0, 0.6973, 0.25], ["N", "4c", 0, 0.8728, 0.25], ["N", "8g", 0.1928, 0.6241, 0.25]], "relaxed_in": "r²SCAN", "starting_structure": "a measured one from the Crystallography Open Database"}, "ground_state": {"method": "r²SCAN", "program": "dft", "energy_above_hull_meV_per_atom": 0, "magnetic_order": "none"}, "notes_on_the_results": {"notes": ["Without the coupling, neither edge is a threefold level that lies clear of the other bands, so no split-off energy is given.", "The remaining notes are on the crystal's structure and ground state.", "At its size, the gap in r²SCAN is typically 20 to 40% too narrow, by our tests, and can be under half the real one."]}, "run_times": {"this_property": ["r²SCAN+SOC single point with band energies (14 atoms, 48 k-points, with a search for the band edges): 4.0 min on 16 vCPUs (AMD EPYC)."]}}